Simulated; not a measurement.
{"material": "amorphous Ge₂₆Se₄₀Te₃₄", "family": "selector and phase-change alloys", "design": {"base": "Te", "second": "Se", "second_percent": 40, "third": "Ge", "third_percent": 26, "fourth": null, "fourth_percent": 0}, "nominal_atomic_percent": {"Ge": 26.0, "Se": 40.0, "Te": 34.0}, "method": "One cell of this glass, which learned potentials quenched from the melt and DFT then relaxed. One cell's values scatter about the glass's. The melts were cooled under a load, which was chosen to bring six trial glasses near their measured densities. So fast a quench leaves more disorder than a real glass has, and the composition may really crystallise or unmix. The cells were relaxed in r²SCAN+rVV10 at one k-point, without spin, first by VASP and then more tightly by our DFT code, which moved this cell's atoms by up to 0.24 Å. The density, the neighbours, the spectrum and HSE06's levels are our DFT code's, of the cells as it left them. The moduli, the formation energy and any dielectric constant are VASP's, of the cells as VASP had left them. A cell counts as relaxed if no force is over 0.15 eV/Å. A learned potential proposes how the ions follow a strain or a field, and directions in which it slides are pinned. That can leave one cell's modulus a fifth too high. The moduli are Voigt's averages, an upper bound. Neighbours are counted within 0.4 Å of the sum of their covalent radii but not across four-membered rings, and their means are over the atoms. The mean bond length averages each kind of bond's median. The formation energy is from the elements' crystals and molecules, whose runs had their own cutoff and k-meshes, with no correction. The electrons' responses are plain r²SCAN's. The spectrum is our DFT code's, of independent electrons on a 2×2×2 mesh, with the empty bands raised by HSE06's shift. Tauc's line is fitted where α is 100,000 to 400,000 per cm. The index is at 1550 nm, from that spectrum alone. The index leaves out the defects' absorption, below the Tauc gap or under 0.25 eV in r²SCAN. From that cut up to the foot of the range of Tauc's fit, or to 0.2 eV above the cut if that is higher, ε₂ is capped by a curve of Tauc's form, (1 − cut/E)², which is scaled to meet the spectrum there, so that ε₂ falls to zero with no step. That shape is a choice. The cut, and the share of ε₂ that the cap keeps, are the whole glass's. A nearly gapless cell's index can be a fifth from the others'. In plain r²SCAN this cell's gap is 0.34 eV at Γ, but 0.19 eV on the spectrum's mesh, so a gap at Γ overstates its band gap.", "check_against_measurements": {"summary": "Against measurements on chalcogenide films and glasses, this method's mean error, and its root-mean-square error in a change, were: density 3% low and 4% (32 cases, and 1 with no value); Young's modulus 14% low and 20% (32 cases); index 7% high and 11% (18 cases); dielectric constant κ 4% high and 24% (8 cases, and 2 with no value); Tauc gap 22% low and 29% (27 cases). Over amorphous materials of all sorts, they were 1% high and 2% for 50 bond lengths, and 1% high and 13% for 53 coordination numbers. Between like materials the Tauc gap did no better than predicting no change. There were too few cases to judge dielectric constant κ. No formation energy or thermal conductivity was compared. The check didn't have the cap on the spectrum, or our DFT code's relaxation, spectra and levels, so the errors with those are untested.", "properties": {"density": {"bar": "met", "least_change_taken_as_resolved": "10%"}, "Young's modulus": {"bar": "missed, with an error in a change of 20%, against a bar of 13% and 44% for predicting no change", "least_change_taken_as_resolved": "22%"}, "refractive index": {"bar": "missed, with an error in a change of 11%, against a bar of 3.5% and 22% for predicting no change", "least_change_taken_as_resolved": "13%"}, "mean bond length": {"bar": "missed, with an error in a change of 2.7% among films, against a bar of 2% and 22% for predicting no change", "least_change_taken_as_resolved": "4%"}, "mean coordination number": {"bar": "missed, with an error in a change of 13% (15% among films), against a bar of 10% and 69% for predicting no change", "least_change_taken_as_resolved": "17%"}}, "failed": {"Tauc gap, between like materials": "an error in a change of 29%, against a bar of 9% and 24% for predicting no change"}}, "atoms_in_the_cell": {"Ge": 26, "Se": 40, "Te": 34}, "density_g_per_cm3": 4.703, "youngs_modulus_gpa": null, "mean_coordination": 2.56, "mean_bond_length_angstrom": 2.502, "formation_energy_ev_per_atom": -0.077, "refractive_index": 3.07, "tauc_gap_ev": 1.013, "bulk_modulus_gpa": null, "shear_modulus_gpa": null, "hse06_gap_between_levels_at_gamma_ev": 0.466, "failures": ["It gave no response to a field. As VASP had left it, its ε∞ was very uneven or far too large, as a level in the gap can make it, and is left out."], "structure_from_the_learned_potential": {"cubic_cell_side_angstrom": 14.871, "positions_angstrom": {"Ge": [[1.077, 0.744, 8.735], [2.386, 2.882, 1.446], [14.213, 9.638, 2.843], [4.212, 6.456, 11.729], [8.196, 1.475, 5.139], [8.913, 7.911, 6.501], [2.952, 5.426, 3.911], [4.457, 8.42, 2.899], [6.524, 9.696, 5.205], [10.207, 9.721, 9.417], [11.041, 13.161, 9.815], [0.635, 0.015, 11.106], [6.315, 13.423, 5.826], [13.114, 14.059, 12.736], [14.589, 12.527, 0.869], [14.786, 6.897, 5.118], [11.354, 2.737, 1.539], [2.188, 0.195, 14.546], [12.514, 14.093, 7.337], [1.579, 6.23, 2.107], [6.363, 4.482, 12.799], [3.201, 13.034, 7.31], [13.22, 7.538, 10.749], [2.259, 8.501, 10.37], [11.364, 10.764, 0.84], [10.968, 0.659, 4.388]], "Se": [[11.394, 13.433, 5.353], [14.649, 9.228, 5.278], [13.204, 14.363, 0.222], [12.862, 12.169, 8.659], [14.253, 5.997, 2.925], [11.607, 9.892, 3.113], [13.547, 10.687, 14.632], [7.077, 9.115, 7.468], [2.229, 4.942, 0.236], [0.554, 1.503, 0.819], [4.054, 1.277, 0.761], [7.737, 0.059, 6.951], [13.92, 6.993, 12.924], [2.258, 7.539, 12.569], [2.034, 12.761, 0.203], [11.107, 0.448, 8.818], [4.626, 14.747, 4.719], [2.716, 3.075, 3.785], [2.658, 0.609, 12.228], [4.175, 4.084, 11.927], [4.175, 9.582, 4.953], [13.628, 1.295, 11.777], [10.157, 12.723, 1.023], [4.192, 7.36, 9.541], [5.379, 12.155, 7.625], [10.972, 13.204, 12.195], [10.267, 2.484, 5.78], [14.514, 12.118, 3.17], [8.932, 0.304, 3.192], [2.873, 13.202, 4.956], [1.535, 11.61, 8.212], [5.108, 6.146, 3.292], [6.386, 2.801, 4.409], [14.823, 12.717, 11.811], [9.128, 11.879, 9.243], [12.726, 1.527, 3.082], [2.067, 6.182, 5.955], [3.384, 0.273, 8.4], [6.643, 3.794, 0.193], [6.257, 6.871, 12.905]], "Te": [[6.115, 0.521, 13.457], [9.664, 4.327, 2.85], [11.137, 9.112, 7.036], [6.053, 5.731, 7.189], [8.065, 11.895, 14.094], [0.788, 3.331, 8.79], [13.0, 3.938, 14.809], [10.899, 3.333, 12.992], [5.919, 11.003, 12.281], [7.683, 11.848, 4.332], [14.85, 14.787, 6.5], [11.546, 5.724, 9.816], [6.274, 9.586, 1.406], [12.132, 9.858, 11.138], [0.26, 7.65, 8.949], [11.949, 7.129, 0.028], [4.44, 9.663, 14.178], [13.949, 3.252, 6.568], [6.385, 13.526, 0.667], [8.146, 7.984, 3.981], [8.241, 8.335, 10.41], [8.086, 3.543, 11.02], [5.278, 3.18, 6.693], [12.917, 5.807, 6.625], [9.9, 1.394, 14.705], [7.443, 14.129, 11.406], [9.728, 6.43, 11.76], [2.79, 11.091, 10.406], [8.798, 5.467, 7.422], [6.399, 1.498, 10.159], [2.143, 8.703, 1.689], [8.49, 5.546, 0.683], [11.011, 7.345, 2.955], [10.013, 9.063, 14.349]]}}, "structure_relaxed_by_dft": {"cubic_cell_side_angstrom": 14.909, "positions_angstrom": {"Ge": [[0.994, 0.784, 8.76], [2.371, 2.934, 1.443], [14.473, 9.694, 2.831], [4.252, 6.543, 11.75], [8.21, 1.514, 5.282], [8.942, 7.983, 6.248], [3.053, 5.547, 3.827], [4.641, 8.474, 2.713], [6.566, 9.809, 5.011], [10.162, 9.662, 9.283], [10.968, 13.127, 9.814], [0.44, 0.049, 11.086], [6.295, 13.53, 5.964], [12.973, 14.143, 12.744], [14.488, 12.628, 0.843], [0.045, 7.032, 5.09], [11.304, 2.614, 1.594], [2.029, 0.296, 14.569], [12.509, 14.078, 7.379], [1.697, 6.373, 2.011], [6.339, 4.523, 12.783], [3.22, 13.17, 7.524], [13.268, 7.558, 10.819], [2.265, 8.57, 10.437], [11.496, 10.54, 1.043], [10.98, 0.598, 4.465]], "Se": [[11.399, 13.397, 5.398], [14.904, 9.37, 5.271], [13.065, 14.437, 0.191], [12.821, 12.133, 8.7], [14.402, 6.261, 2.86], [11.884, 9.499, 3.17], [13.539, 10.745, 14.646], [7.083, 9.127, 7.272], [2.182, 4.946, 0.182], [0.501, 1.527, 1.006], [3.985, 1.404, 0.535], [7.75, 0.112, 7.106], [14.0, 7.375, 13.049], [2.345, 7.638, 12.634], [1.889, 12.891, 0.137], [11.046, 0.374, 8.819], [4.581, 14.853, 4.889], [2.801, 3.185, 3.746], [2.387, 0.801, 12.251], [4.192, 4.164, 11.815], [4.222, 9.749, 4.67], [13.461, 1.331, 11.748], [10.338, 12.494, 1.769], [4.207, 7.465, 9.558], [5.378, 12.234, 7.753], [10.819, 13.299, 12.184], [10.352, 2.456, 5.848], [14.363, 12.229, 3.137], [8.912, 0.346, 3.295], [2.832, 13.318, 5.175], [1.516, 11.87, 8.549], [5.248, 6.223, 3.307], [6.385, 2.834, 4.558], [14.69, 12.802, 11.863], [9.062, 11.82, 9.189], [12.729, 1.42, 3.117], [2.174, 6.239, 5.903], [3.343, 0.432, 8.493], [6.669, 3.552, 0.037], [6.215, 6.897, 13.082]], "Te": [[5.824, 0.082, 13.243], [9.544, 4.17, 2.88], [11.157, 9.171, 6.926], [6.153, 5.756, 7.284], [8.62, 12.383, 14.724], [0.647, 3.368, 8.861], [12.859, 3.868, 14.864], [10.72, 3.217, 13.082], [6.906, 10.616, 12.183], [7.696, 12.059, 4.407], [14.83, 14.817, 6.54], [11.767, 5.52, 10.142], [6.544, 9.557, 1.28], [11.971, 9.786, 11.12], [0.269, 7.676, 9.026], [11.926, 7.07, 14.758], [4.907, 10.005, 13.901], [14.065, 3.379, 6.485], [6.525, 13.723, 0.865], [8.266, 8.193, 3.721], [8.25, 8.027, 9.968], [8.037, 3.446, 11.054], [5.325, 3.182, 6.853], [13.071, 5.926, 6.583], [9.799, 1.257, 14.839], [7.198, 13.418, 11.52], [9.765, 6.507, 11.725], [2.699, 11.134, 10.697], [8.896, 5.471, 7.01], [6.247, 1.464, 10.5], [2.432, 8.767, 1.386], [8.446, 5.365, 0.684], [11.014, 6.929, 2.914], [10.028, 9.117, 14.419]]}}, "structure_as_vasp_had_left_it": {"cubic_cell_side_angstrom": 14.918, "positions_angstrom": {"Ge": [[0.992, 0.783, 8.757], [2.382, 2.957, 1.433], [14.486, 9.705, 2.835], [4.264, 6.549, 11.781], [8.213, 1.51, 5.289], [8.95, 7.973, 6.221], [3.067, 5.572, 3.821], [4.613, 8.528, 2.733], [6.561, 9.806, 5.02], [10.176, 9.647, 9.282], [10.97, 13.119, 9.819], [0.433, 0.057, 11.085], [6.297, 13.533, 5.971], [12.976, 14.15, 12.745], [14.499, 12.642, 0.842], [0.054, 7.044, 5.1], [11.305, 2.608, 1.601], [2.027, 0.314, 14.573], [12.514, 14.073, 7.382], [1.694, 6.395, 2.012], [6.344, 4.522, 12.815], [3.213, 13.173, 7.517], [13.29, 7.546, 10.831], [2.282, 8.576, 10.442], [11.501, 10.539, 1.046], [10.985, 0.582, 4.467]], "Se": [[11.405, 13.387, 5.398], [0.012, 9.385, 5.28], [13.077, 14.454, 0.185], [12.829, 12.125, 8.704], [14.407, 6.275, 2.87], [11.89, 9.51, 3.181], [13.551, 10.749, 14.66], [7.093, 9.103, 7.274], [2.178, 4.972, 0.174], [0.508, 1.545, 1.014], [3.993, 1.43, 0.507], [7.75, 0.109, 7.119], [14.016, 7.377, 13.067], [2.356, 7.66, 12.65], [1.893, 12.914, 0.133], [11.044, 0.359, 8.82], [4.587, 14.856, 4.882], [2.835, 3.205, 3.736], [2.374, 0.829, 12.253], [4.192, 4.169, 11.849], [4.205, 9.762, 4.722], [13.453, 1.333, 11.744], [10.341, 12.501, 1.75], [4.233, 7.463, 9.582], [5.371, 12.23, 7.752], [10.822, 13.296, 12.19], [10.363, 2.446, 5.85], [14.383, 12.247, 3.139], [8.91, 0.333, 3.302], [2.827, 13.332, 5.166], [1.509, 11.87, 8.543], [5.256, 6.273, 3.288], [6.386, 2.827, 4.559], [14.703, 12.813, 11.865], [9.068, 11.804, 9.192], [12.736, 1.405, 3.117], [2.187, 6.247, 5.907], [3.344, 0.425, 8.494], [6.683, 3.543, 0.055], [6.224, 6.899, 13.124]], "Te": [[5.8, 0.053, 13.229], [9.553, 4.173, 2.902], [11.165, 9.164, 6.918], [6.153, 5.753, 7.274], [8.626, 12.355, 14.708], [0.659, 3.371, 8.863], [12.859, 3.862, 14.872], [10.713, 3.207, 13.091], [6.886, 10.599, 12.169], [7.719, 12.054, 4.438], [14.834, 14.821, 6.534], [11.795, 5.498, 10.161], [6.458, 9.777, 1.352], [11.987, 9.776, 11.124], [0.287, 7.664, 9.034], [11.936, 7.065, 14.767], [4.895, 9.992, 13.907], [14.085, 3.384, 6.482], [6.535, 13.723, 0.839], [8.28, 8.207, 3.692], [8.265, 8.004, 9.963], [8.037, 3.453, 11.067], [5.321, 3.174, 6.857], [13.087, 5.933, 6.596], [9.791, 1.249, 14.861], [7.184, 13.408, 11.491], [9.788, 6.503, 11.738], [2.709, 11.146, 10.69], [8.9, 5.457, 6.992], [6.255, 1.463, 10.497], [2.409, 8.801, 1.39], [8.473, 5.359, 0.686], [11.028, 6.933, 2.938], [10.024, 9.112, 14.439]]}}, "notes_on_the_results": {"why_null": "Values of youngs_modulus_gpa, bulk_modulus_gpa and shear_modulus_gpa that aren't known to be sound are left out."}, "run_times": ["melt and quench on a learned NEP in LAMMPS, and an anneal on PET-MAD-S 1.6, 6 runs (100 atoms): 997 to 1,042 s each on 4 vCPUs (AMD EPYC).", "r²SCAN+rVV10 relaxation in our DFT code, 6 runs (100 atoms): 85 to 213 s each on 8 vCPUs (AMD EPYC).", "r²SCAN optical spectrum and HSE06 levels in our DFT code, 6 runs (100 atoms): 123 to 204 s each on 16 vCPUs (AMD EPYC)."]}